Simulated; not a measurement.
{"series": "Knocking Zr off bare monoclinic ZrO₂(-111), from atom 96", "what_changes": "the kick's angle from the normal, at one azimuth", "about": "These values are gathered from the members' own records, and the series may have further members that aren't given here. A pair of members is compared in the methods that have both. The methods disagree on it if two put it in opposite orders, each by more than any stated margin, and it's otherwise too close to tell if one is within that margin. Signs are counted likewise. A percentage is null where the mean size is within the margin. Agreement between methods doesn't show that they're right.", "quantities": [{"quantity": "the least kick that takes it off, in eV", "methods_and_checks": ["Molecular dynamics in r²SCAN in VASP, on few k-points, with each threshold found to within 3%. Where surfaces are compared, each has one site, chosen for its few bonds to the host, and beside a foreign atom if any is. It needn't be the easiest site. A group's atoms all get the same velocity, and the threshold for a recoil of just one of them could be quite different. A sample was searched again in other functionals. Three thresholds in r²SCAN were checked against electron-beam damage. A threshold's largest part is the energy to free an atom, which was checked by 24 elements' cohesive energies, without zero-point or spin–orbit terms. In r²SCAN those are a mean of 0.36 eV (6%) off, and the differences between elements 0.51 eV (25%), of which 94% have the right sign. The three thresholds meet the marks that were set beforehand, and those differences miss theirs, of 20%. Neither check has a surface of this sort, so it's unchecked."], "members": [{"member": "0°", "note": "ZrO₂ leaves. Its own record lists doubts.", "r²SCAN": 17.7}, {"member": "25°", "note": "ZrO₂ leaves. After a weaker kick it comes back while moving fast sideways, and might then bounce off. Its own record lists doubts.", "r²SCAN": 29.0}, {"member": "50°", "note": "ZrO₂ leaves. It probably has to squeeze past another atom. After a weaker kick it comes back while moving fast sideways, and might then bounce off. Its own record lists doubts.", "r²SCAN": 27.5}]}, {"quantity": "the frozen removal energy, in eV", "methods_and_checks": ["In VASP, on few k-points. The energy to take the kicked atoms far away with every atom frozen, theirs and the slab's, as single points on the r²SCAN structure. The slab and the free atoms are each neutral, and each the lowest that a few starting spins led to. The other methods start from r²SCAN's electronic states, and only rVV10 has long-range dispersion. Nothing relaxes, so it's more than a desorption energy. It can't be measured."], "members": [{"member": "0°", "note": "Its own record lists doubts.", "r²SCAN": 23.54, "r²SCAN+rVV10": 23.86, "PBEsol": 24.06, "RPBE": 21.76, "HSE06": 23.94}, {"member": "25°", "note": "Its own record lists doubts.", "r²SCAN": 23.54, "r²SCAN+rVV10": 23.86, "PBEsol": 24.06, "RPBE": 21.76, "HSE06": 23.94}, {"member": "50°", "note": "Its own record lists doubts.", "r²SCAN": 23.54, "r²SCAN+rVV10": 23.86, "PBEsol": 24.06, "RPBE": 21.76, "HSE06": 23.94}], "agreement": {"margin": 0.1, "all methods": {"on_each_member's_sign": {"agree": 3, "disagree": 0}, "on_each_pair's_order": {"agree": 0, "disagree": 0, "too_close_to_tell": 3}}, "r²SCAN+rVV10 against r²SCAN": {"on_each_member's_sign": {"agree": 3, "disagree": 0}, "on_each_pair's_order": {"agree": 0, "disagree": 0, "too_close_to_tell": 3}, "mean_difference": 0.32, "mean_absolute_difference_as_percent_of_the_mean_size": 1.4, "mean_absolute_difference_in_changes_between_members_as_percent_of_their_mean_size": null}, "PBEsol against r²SCAN": {"on_each_member's_sign": {"agree": 3, "disagree": 0}, "on_each_pair's_order": {"agree": 0, "disagree": 0, "too_close_to_tell": 3}, "mean_difference": 0.52, "mean_absolute_difference_as_percent_of_the_mean_size": 2.2, "mean_absolute_difference_in_changes_between_members_as_percent_of_their_mean_size": null}, "RPBE against r²SCAN": {"on_each_member's_sign": {"agree": 3, "disagree": 0}, "on_each_pair's_order": {"agree": 0, "disagree": 0, "too_close_to_tell": 3}, "mean_difference": -1.78, "mean_absolute_difference_as_percent_of_the_mean_size": 7.6, "mean_absolute_difference_in_changes_between_members_as_percent_of_their_mean_size": null}, "HSE06 against r²SCAN": {"on_each_member's_sign": {"agree": 3, "disagree": 0}, "on_each_pair's_order": {"agree": 0, "disagree": 0, "too_close_to_tell": 3}, "mean_difference": 0.4, "mean_absolute_difference_as_percent_of_the_mean_size": 1.7, "mean_absolute_difference_in_changes_between_members_as_percent_of_their_mean_size": null}}}]}